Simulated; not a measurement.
{"formula": "NaSbP2S6", "space_group": "P2_1", "property": "Raman spectrum", "method": {"name": "harmonic modes at Γ, from force constants, Born charges and Raman tensors by perturbation theory in r²SCAN, with Placzek's formula for a powder's areas at 532 nm and 300 K, off resonance", "program": "The DFT code, with our own scripts for the modes, their symmetries and their areas", "known_error": "In our tests on 40 insulators, half of 110 measured Raman lines were met within 1.4%, and nine in ten within 7%; the line of largest area was the one that is measured strongest in 8 of 10 crystals (whose spectra we took from memory), and no efficiency was set against a measured one."}, "notes": ["Strongest means of largest area. Widths aren't calculated, and a narrow line may stand taller.", "Only a few kinds of bond are examined in naming a mode's motion, so it may also stretch others.", "Stability away from Γ wasn't calculated.", "The values leave out spin–orbit coupling.", "The remaining notes are on the crystal's structure and ground state.", "The gap in r²SCAN is typically 20 to 30% too narrow, by our tests.", "With spin–orbit coupling a gap in r²SCAN is usually too narrow, so it needn't be nearer the real one than the gap without."], "caution": "Some of these results are doubtful; see the notes after them.", "structure": {"cell": {"a": 6.549, "b": 7.71, "c": 9.41, "beta": 92.62}, "sites": [["Na", "2a", 0.1883, 0, 0.0081], ["Sb", "2a", 0.3212, 0.7017, 0.4801], ["P", "2a", 0.1911, 0.2905, 0.3151], ["P", "2a", 0.3149, 0.5007, 0.1788], ["S", "2a", 0.0685, 0.7016, 0.7748], ["S", "2a", 0.1027, 0.6887, 0.1935], ["S", "2a", 0.159, 0.4057, 0.5131], ["S", "2a", 0.3765, 0.3974, -0.0047], ["S", "2a", 0.4083, 0.0976, 0.3245], ["S", "2a", 0.4341, 0.0771, 0.6943]], "relaxed_in": "r²SCAN", "starting_structure": "a calculated one from the Materials Project"}, "values": {"lines_allowed_by_symmetry": 57, "strongest_line_cm-1": 304, "strongest_line_percent_of_area": 7, "strongest_line_efficiency_1e-9_per_cm_per_sr": 810, "total_efficiency_1e-9_per_cm_per_sr": 11000, "lines": [{"frequency_cm-1": 40, "symmetry": "A", "area_percent_of_strongest": null, "kinetic_energy_and_motion": "Sb 73%, S 20%"}, {"frequency_cm-1": 54, "symmetry": "B", "area_percent_of_strongest": 34, "kinetic_energy_and_motion": "S 49%, Sb 25%, Na 19%"}, {"frequency_cm-1": 54, "symmetry": "A", "area_percent_of_strongest": 47, "kinetic_energy_and_motion": "Sb 44%, S 33%, Na 20%"}, {"frequency_cm-1": 60, "symmetry": "A", "area_percent_of_strongest": 70, "kinetic_energy_and_motion": "Na 51%, Sb 22%, S 20%"}, {"frequency_cm-1": 63, "symmetry": "B", "area_percent_of_strongest": 18, "kinetic_energy_and_motion": "S 46%, Na 23%, Sb 22%"}, {"frequency_cm-1": 68, "symmetry": "B", "area_percent_of_strongest": 8, "kinetic_energy_and_motion": "S 58%, Na 16%"}, {"frequency_cm-1": 70, "symmetry": "A", "area_percent_of_strongest": 15, "kinetic_energy_and_motion": "S 50%, Na 27%"}, {"frequency_cm-1": 80, "symmetry": "B", "area_percent_of_strongest": 11, "kinetic_energy_and_motion": "Sb 35%, S 34%, Na 22%"}, {"frequency_cm-1": 82, "symmetry": "A", "area_percent_of_strongest": 43, "kinetic_energy_and_motion": "S 62%, Na 25%"}, {"frequency_cm-1": 85, "symmetry": "B", "area_percent_of_strongest": 12, "kinetic_energy_and_motion": "S 44%, Na 34%, Sb 18%"}, {"frequency_cm-1": 85, "symmetry": "A", "area_percent_of_strongest": 23, "kinetic_energy_and_motion": "Na 63%, S 31%"}, {"frequency_cm-1": 92, "symmetry": "B", "area_percent_of_strongest": 13, "kinetic_energy_and_motion": "S 50%, Na 42%"}, {"frequency_cm-1": 94, "symmetry": "A", "area_percent_of_strongest": 44, "kinetic_energy_and_motion": "S 66%"}, {"frequency_cm-1": 103, "symmetry": "A", "area_percent_of_strongest": 33, "kinetic_energy_and_motion": "S 78%"}, {"frequency_cm-1": 107, "symmetry": "B", "area_percent_of_strongest": 11, "kinetic_energy_and_motion": "S 40%, Na 39%, Sb 18%"}, {"frequency_cm-1": 118, "symmetry": "B", "area_percent_of_strongest": 20, "kinetic_energy_and_motion": "S 59%, Sb 21%, Na 18%"}, {"frequency_cm-1": 120, "symmetry": "A", "area_percent_of_strongest": 32, "kinetic_energy_and_motion": "S 62%, Sb 19%, Na 16%"}, {"frequency_cm-1": 121, "symmetry": "B", "area_percent_of_strongest": 19, "kinetic_energy_and_motion": "Na 57%, S 31%"}, {"frequency_cm-1": 124, "symmetry": "A", "area_percent_of_strongest": 9, "kinetic_energy_and_motion": "Na 57%, S 38%"}, {"frequency_cm-1": 132, "symmetry": "A", "area_percent_of_strongest": 47, "kinetic_energy_and_motion": "S 79%; bends P₂S₆ groups"}, {"frequency_cm-1": 145, "symmetry": "B", "area_percent_of_strongest": 9, "kinetic_energy_and_motion": "S 85%; bends P₂S₆ groups"}, {"frequency_cm-1": 148, "symmetry": "A", "area_percent_of_strongest": 17, "kinetic_energy_and_motion": "S 92%; bends P₂S₆ groups"}, {"frequency_cm-1": 150, "symmetry": "B", "area_percent_of_strongest": 14, "kinetic_energy_and_motion": "S 90%; bends P₂S₆ groups"}, {"frequency_cm-1": 158, "symmetry": "B", "area_percent_of_strongest": 32, "kinetic_energy_and_motion": "S 69%, Sb 26%"}, {"frequency_cm-1": 160, "symmetry": "A", "area_percent_of_strongest": 55, "kinetic_energy_and_motion": "S 75%; bends P₂S₆ groups"}, {"frequency_cm-1": 161, "symmetry": "A", "area_percent_of_strongest": 76, "kinetic_energy_and_motion": "S 61%, Sb 19%, P 19%"}, {"frequency_cm-1": 169, "symmetry": "B", "area_percent_of_strongest": 9, "kinetic_energy_and_motion": "S 86%; bends P₂S₆ groups"}, {"frequency_cm-1": 181, "symmetry": "A", "area_percent_of_strongest": 57, "kinetic_energy_and_motion": "S 91%; bends P₂S₆ groups"}, {"frequency_cm-1": 189, "symmetry": "A", "area_percent_of_strongest": 23, "kinetic_energy_and_motion": "S 85%; bends P₂S₆ groups"}, {"frequency_cm-1": 193, "symmetry": "B", "area_percent_of_strongest": 6, "kinetic_energy_and_motion": "S 80%; bends P₂S₆ groups"}, {"frequency_cm-1": 203, "symmetry": "B", "area_percent_of_strongest": 23, "kinetic_energy_and_motion": "S 79%; bends P₂S₆ groups"}, {"frequency_cm-1": 225, "symmetry": "B", "area_percent_of_strongest": 25, "kinetic_energy_and_motion": "S 76%, P 21%; bends P₂S₆ groups"}, {"frequency_cm-1": 229, "symmetry": "A", "area_percent_of_strongest": 52, "kinetic_energy_and_motion": "S 76%, P 22%; bends P₂S₆ groups"}, {"frequency_cm-1": 234, "symmetry": "A", "area_percent_of_strongest": 20, "kinetic_energy_and_motion": "S 74%, P 25%; bends P₂S₆ groups"}, {"frequency_cm-1": 235, "symmetry": "B", "area_percent_of_strongest": 6, "kinetic_energy_and_motion": "S 70%, P 27%; bends P₂S₆ groups"}, {"frequency_cm-1": 255, "symmetry": "B", "area_percent_of_strongest": 2, "kinetic_energy_and_motion": "S 73%, P 24%; bends P₂S₆ groups"}, {"frequency_cm-1": 256, "symmetry": "A", "area_percent_of_strongest": 35, "kinetic_energy_and_motion": "S 76%, P 21%; bends P₂S₆ groups"}, {"frequency_cm-1": 286, "symmetry": "A", "area_percent_of_strongest": 12, "kinetic_energy_and_motion": "S 92%; bends P₂S₆ groups"}, {"frequency_cm-1": 289, "symmetry": "B", "area_percent_of_strongest": 7, "kinetic_energy_and_motion": "S 91%; bends P₂S₆ groups"}, {"frequency_cm-1": 297, "symmetry": "B", "area_percent_of_strongest": 49, "kinetic_energy_and_motion": "S 75%, P 20%; bends P₂S₆ groups"}, {"frequency_cm-1": 304, "symmetry": "A", "area_percent_of_strongest": 100, "kinetic_energy_and_motion": "S 88%; bends P₂S₆ groups"}, {"frequency_cm-1": 309, "symmetry": "A", "area_percent_of_strongest": 72, "kinetic_energy_and_motion": "S 74%, P 19%; bends P₂S₆ groups"}, {"frequency_cm-1": 316, "symmetry": "B", "area_percent_of_strongest": 13, "kinetic_energy_and_motion": "S 87%; bends P₂S₆ groups"}, {"frequency_cm-1": 366, "symmetry": "B", "area_percent_of_strongest": 3, "kinetic_energy_and_motion": "S 78%, P 22%; stretches P–P"}, {"frequency_cm-1": 370, "symmetry": "A", "area_percent_of_strongest": 68, "kinetic_energy_and_motion": "S 78%, P 22%; stretches P–P"}, {"frequency_cm-1": 435, "symmetry": "A", "area_percent_of_strongest": 13, "kinetic_energy_and_motion": "S 75%, P 25%; stretches P–S symmetrically"}, {"frequency_cm-1": 437, "symmetry": "B", "area_percent_of_strongest": 4, "kinetic_energy_and_motion": "S 76%, P 24%; stretches P–S symmetrically"}, {"frequency_cm-1": 506, "symmetry": "A", "area_percent_of_strongest": 6, "kinetic_energy_and_motion": "P 66%, S 34%; stretches P–S antisymmetrically"}, {"frequency_cm-1": 519, "symmetry": "B", "area_percent_of_strongest": 2, "kinetic_energy_and_motion": "P 70%, S 29%; stretches P–S"}, {"frequency_cm-1": 530, "symmetry": "B", "area_percent_of_strongest": 2, "kinetic_energy_and_motion": "P 66%, S 33%; stretches P–S antisymmetrically"}, {"frequency_cm-1": 531, "symmetry": "A", "area_percent_of_strongest": 2, "kinetic_energy_and_motion": "P 70%, S 30%; stretches P–S"}, {"frequency_cm-1": 556, "symmetry": "B", "area_percent_of_strongest": 2, "kinetic_energy_and_motion": "P 59%, S 40%; stretches P–S antisymmetrically"}, {"frequency_cm-1": 558, "symmetry": "A", "area_percent_of_strongest": 6, "kinetic_energy_and_motion": "P 59%, S 40%; stretches P–S antisymmetrically"}, {"frequency_cm-1": 608, "symmetry": "A", "area_percent_of_strongest": 34, "kinetic_energy_and_motion": "P 61%, S 39%; stretches P–S antisymmetrically"}, {"frequency_cm-1": 611, "symmetry": "B", "area_percent_of_strongest": 1, "kinetic_energy_and_motion": "P 62%, S 38%; stretches P–S antisymmetrically"}, {"frequency_cm-1": 669, "symmetry": "A", "area_percent_of_strongest": 14, "kinetic_energy_and_motion": "P 63%, S 36%; stretches P–S antisymmetrically"}, {"frequency_cm-1": 672, "symmetry": "B", "area_percent_of_strongest": 5, "kinetic_energy_and_motion": "P 64%, S 36%; stretches P–S antisymmetrically"}], "optical_modes_by_where_symmetry_allows_them": {"Raman and infrared": "29A + 28B"}, "mean_electronic_permittivity": 5.45}, "ground_state": {"method": "r²SCAN", "program": "dft", "energy_above_hull_meV_per_atom": 5, "magnetic_order": "none"}, "notes_on_the_results": {"notes": ["Its lines under 50 cm⁻¹ aren't counted among the strongest, in the shares or in the efficiencies. They lie close to the laser's own line, and their areas go nearly as the inverse square of an unsure frequency. As calculated, and in percent of the strongest line above 50 cm⁻¹, the area is 268 at 40 cm⁻¹.", "The line at 161 cm⁻¹ is 76% as strong as the strongest, so the calculation's error could make them change places.", "In the vibration at 304 cm⁻¹, with the largest move of an atom taken as 0.1 Å, the first-order changes of length include −0.01 to +0.02 Å for P–S (1.96 to 2.08 Å long, and changing most at 2.07), −0.11 to −0.03 Å for Sb–S (2.53 to 3.00 Å long, and changing most at 2.53) and −0.01 to +0.09 Å for Na–S (2.96 to 3.48 Å long, and changing most at 3.48).", "For the three strongest lines above 50 cm⁻¹, the sites with at least 15% of the kinetic energy are: S6 (62%) in the A line at 304 cm⁻¹; S1 (20%), Sb (19%) and S3 (16%) in the A line at 161 cm⁻¹; S3 (39%) in the A line at 309 cm⁻¹. An element's sites are numbered in the structure's order.", "With a least direct gap of only 2.50 eV in r²SCAN, the Raman strengths are rough, and in our test a gap of 1.2 eV gave ZnO the wrong strongest line. They grow fast as a gap narrows, so any error in the gap shows in them, and a laser of 2.33 eV that is near the real gap, or above it, gives other strengths, by resonance.", "Polar modes are given at their transverse frequencies, with only the Raman area that is scattered within about 15 cm⁻¹ of those. Their longitudinal and oblique waves scatter at other frequencies, up to 686 cm⁻¹, and are left out of the lines, the total and the shares.", "The remaining notes are on the crystal's structure and ground state.", "The crystal lies 5 meV per atom above another structure of this formula, one from the Materials Project in space group P2_1/c."]}, "run_times": {"this_property": ["r²SCAN DFPT Γ-point phonons, permittivity and Born charges with their ground state (20 atoms, 36 k-points, further k-points of its own for the field's response): 2.1 min on 16 vCPUs (Intel Xeon).", "r²SCAN DFPT Γ-point phonons with their ground state (20 atoms, 120 k-points): 5.0 min on 16 vCPUs (Intel Xeon).", "r²SCAN DFPT Raman tensors and χ⁽²⁾ with their ground state (20 atoms, 36 k-points, 60-point k-mesh for the density and further k-points of its own for the field's response): 4.2 min on 16 vCPUs (Intel Xeon).", "Together these used 3.0 vCPU-hours."]}}